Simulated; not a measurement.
{"formula": "Co", "space_group": "P6_3/mmc", "property": "sound speeds, the Debye temperature, and rough estimates of the thermal conductivity", "method": {"name": "Christoffel's equation for sound, starting from the crystal as relaxed in AM05", "program": "VASP 6.6.1", "run_in": "AM05", "by_quantity": ["Debye temperature, longitudinal speed of sound, transverse speed of sound: AM05, from the elastic constants"], "in_general": "The elastic constants, from strained cells in the ground state's own method, give the speeds and the Debye temperature. Cahill's model gives the conductivity of a glass, and Slack's formula a rough one for the crystal, with no scattering calculated and the anharmonicity guessed from Poisson's ratio. In our test on 51 measured crystals, with r²SCAN's elastic constants, Slack's was typically off by a factor of 2.6, either way. The ground state's own program gives the stresses. Our own scripts fit the elastic constants to them, and apply the published formulas."}, "structure": {"cell": {"a": 2.455, "c": 3.963}, "sites": [["Co", "2c", "1/3", "2/3", 0.25]], "relaxed_in": "AM05", "starting_structure": "a measured one from the Crystallography Open Database"}, "values": {"longitudinal_sound_speed_of_a_polycrystal_in_km/s": 6.6, "shear_sound_speed_of_a_polycrystal_in_km/s": 3.63, "Debye_mean_of_the_sound_speeds_in_km/s": 4.04, "highest_sound_speed_in_any_direction_in_km/s": 7.1, "lowest_sound_speed_in_any_direction_in_km/s": 3.47, "acoustic_impedance_of_a_polycrystal_in_MRayl": 62.4, "Debye_temperature_from_the_elastic_constants_in_K": 552, "least_lattice_thermal_conductivity_at_300_K_by_Cahill's_model_in_W/(m_K)": 1.31, "lattice_thermal_conductivity_at_300_K_by_Slack's_formula_in_W/(m_K)": null}, "notes_on_the_results": {"notes": ["Sound, from the elastic constants by VASP's AM05: in a polycrystal 6.60 km/s lengthwise and 3.63 in shear, from a bulk modulus of 245 GPa, a shear modulus of 125 GPa and a density of 9.46 g/cm³. Its acoustic impedance is 62.4 MRayl.", "The three waves' speeds in km/s are 6.67, 3.49 and 3.47 along a; 7.10, 3.47 and 3.47 along c. Over all directions they range from 3.47 to 7.10.", "Debye temperature: 552 K, from a mean speed of 4.04 km/s, which is over the single crystal's directions and weights the slowest waves most.", "Cahill's model gives 1.31 W/(m K) at 300 K for the conductivity that its lattice would have as a glass, which is roughly the least that it could have.", "In AM05 it is a metal, whose electrons carry and scatter heat, so Slack's estimate is left out."]}, "run_times": {"this_calculation": ["The learned potential PET-OMat, finite-difference Hessian to precondition DFT's relaxation, 5 runs (2 atoms): 1 to 10 s each on 4 vCPUs (AMD EPYC), summing to 22 s.", "VASP, AM05 relaxation in a fixed cell for the elastic constants, 5 runs (2 atoms, 22,869 k-points, spin-polarised): from 85 s (1 step) to 61 min (3 steps) on 16 vCPUs, summing to 2.0 h.", "Together these used 31 vCPU-hours."]}}